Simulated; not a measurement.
{"film": "ZrAl3", "face": "D0₂₃-ZrAl₃(110)", "precursor": "Zr(CH3O)(MeCp)2(CH3)", "co_reactants": ["AlH3(N(CH3)3)"], "abbreviations": {"MeCpH": "1-methylcyclopentadiene, C6H8", "MeCp": "methylcyclopentadienyl, C6H7"}, "about": "A calculated cycle of thermal atomic layer deposition (ALD), in growth on one face of the film itself, so it says nothing of nucleation on another material. Its values are calculated, and use a measurement only where they say so. The precursor and the process may never have been tried, and volatility wasn't calculated. * marks an adsorbed species, (g) a gas and (s) a solid. Formulas show which atoms are joined, and no multiple bonds.", "caveat": "In rev-vdW-DF2's tests of this slab with Cl, CO and an adatom, a finer k-mesh than the energies' moved an energy of adsorption by up to 0.03 eV (1.9%), a wider cell (where the site was the same) by 0.01 eV (0.7%), and more held layers by 0.05 eV (3.6%), where the percentages are of those energies' mean size. The film is taken to be this form of the crystal, though it may grow in another, or be amorphous.", "series": ["Thermal ALD on D0₂₃-ZrAl₃(110) with AlH3(N(CH3)3), in which the metal's precursor changes", "Thermal ALD on D0₂₃-ZrAl₃(110) from Zr(CH3O)(MeCp)2(CH3), in which the co-reactant changes", "Thermal ALD from Zr(CH3O)(MeCp)2(CH3) and AlH3(N(CH3)3), in which the film or its face changes"], "conditions": "Zr(CH3O)(MeCp)2(CH3) at 10 Pa for 2 s, then AlH3(N(CH3)3) at 100 Pa for 10 s, each followed by 5 s in vacuum.", "method": {"slab": "The slab was cut from the crystal at rev-vdW-DF2's lattice (a = 4.007, c = 17.296 Å), and is 8.6 Å thick, with its lowest 57% of atoms held and Al outermost. In rev-vdW-DF2 it had the lowest surface energy of 26 endings of 5 low-index faces that aren't polar, each in its smallest cell, at chemical potentials midway between those of the film's equilibria with its two neighbouring solids.", "dft": "Plane-wave PAW DFT in our DFT code. Each adsorbed fragment and each step was calculated alone on a slab about 11 to 14 Å wide. Learned potentials proposed poses and paths, and rev-vdW-DF2 gave the structures and the adsorbates' harmonic vibrations. r²SCAN+rVV10, optB88-vdW and RPBE are single points on those. optB88-vdW is close kin to rev-vdW-DF2, so their agreement shows little. RPBE has no dispersion, and can leave a molecule unbound on those structures, which acts as a false barrier to its landing, so its kinetics means little for bulky precursors.", "network": "The steps were listed by rule: the loss of each ligand, the scissions of small fragments, chosen transfers of H and of ligands, and the ways to volatile products. A step outside that list may be faster. A metal complex or silane that any of our cycles doses is taken only in the pose in which it lands, even where a step makes it on the face. Some have a form that is lower by 0.2 to about 2 eV, so such a step can be far too slow. A larger ligand breaks down only by the one or two routes that a rough search with the learned potential PET-MAD found easiest, and takes H in one order. That choice matters: for one Ru precursor, adding other cycles' carbon fragments cut the growth 7 to 600 times, and the precursor's own deposition thousands of times. The co-reactant by itself runs on all this cycle's steps, which depend on the precursor's ligands, so its own deposit, and whether growth counts as self-limited, can differ greatly between cycles on one face.", "rates": "Harmonic transition-state theory, on the adsorbates' own modes less a saddle's lowest, with those under 50 cm⁻¹ raised to that, and ideal gases with their full entropy. There's no tunnelling, and equivalent paths count once. Diffusion and a molecule's landing in its adsorbed state are assumed to have no barrier. An atom joins or leaves a solid, with no barrier, as a bare adatom. On a flat face a lone one usually lies well above the solid, so the last ligand may leave more easily at a real step or island. A metal atom can also do so with one of the face's O, as at a kink, and in a further run with one halogen. Either can give etching, which may or may not be real. Where DFT's layers of a compound film's own elements, or of Al or Zn, gather into islands, atoms also pass straight between those and the solids, which can speed etching as well as growth, though a step's values are a lone adatom's. Other atoms first have to leave theirs.", "simulation": "Our own mean-field rate equations, with 15 sites a nm² and nothing fitted to measurements, ran from the clean face for up to 100 cycles. Residues can go on building up for thousands, so even a growth that isn't marked as still changing may later fall, or stop. By-products never return, one with a metal, Si or B but no C or H leaves no faster than its vapour pressure in that functional allows (where it isn't also a reactant, and the calculated solids and 100 Pa of O2 can make it up; RPBE's is often many powers of ten above the others', and can give false etching), and the face keeps its structure. In a cycle, residues stay on top and block the face, and a solid that their chemical potentials favour is only noted. The precursor was also run by itself, on the steps that all its cycles on this face share, and once more with its metal's carbides, nitrides, oxides and phosphides free to grow and one atomic layer of the film within reach. Any carbon of its own can also become graphite, with no barrier, in a third such run, and in no other. In those three its own O, and its N except on a nitride, are crowded as its other fragments are. No other solid has a surface of its own, so the model can miss the growth of an oxide that ends a real window. The cycles ended sooner only where they repeated exactly, or were very slow to integrate. Any others are marked as still changing if their deposit varied by over 5% plus 0.005 atoms a nm² in the last 30, unless they swing. A swing's mean can depend on the time steps. The metal and each calculated compound of the film's two elements can grow, with no barrier to nucleation or to mixing, though a bare metal atom reaches a compound only through its pure solid, and one atomic layer of the earlier film can react in each cycle, or in the whole of a reactant's run by itself. Many windows rest on that depth. Bare foreign adatoms that are under 1e-20 a site name no solid, unless the face also holds islands of them, or bare carbon chains.", "crowding": "A fragment's binding weakens as in DFT's layers of it, or of one with the same two or more atoms other than H, and steeply beyond the densest, which a small cell can make too sharp for a large ligand. Any other, and NH3, is raised by the layer's spreading pressure times its van der Waals footprint, and if it's volatile by at most its binding. Any attraction in DFT's layers is left out, unless single atoms gather into islands. A gas with a calculated vapour pressure counts as volatile above 1e-4 Pa, a sharp switch that can itself start or stop the growth. Only this cycle's own layers lend their curves, so another cycle on this face may crowd the same fragment differently. A molecule that may lie on top of the layer takes almost no room, so one that evaporates slowly can pile up past a layer. A metal complex's saddle is raised as its reactants are, and any other by the mean of its two sides. There are no hydrogen bonds between unlike species, so NH3 and H2O are hindered too much. In 5678 of our rev-vdW-DF2 calculations of a fragment or a saddle in a layer of another, made after this rule was chosen, the mean rise was 0.52 eV, and 0.80 eV by this rule, whose mean error was 0.50 eV (77% of the rises' mean size). 40% of those layers were of O, CO, Cl or F, and 75% on pure metals. A full layer can jam, since a step's products need their whole size in it, which can give a false lack of growth. Growth can be very sensitive to those sizes: making one residue 7% smaller cut one cycle's a hundredfold, and giving fragments that differ only in H their own sizes, in place of one, moved some onsets by over 200 K, in several functionals alike. The model also assumes that H crowds only H, that bare metal atoms crowd only each other, that a co-reactant's own O, N, halogen, Si, B, Al or Zn species crowd only each other (but for O beside a halide or oxide precursor), and that all the rest crowd each other. In DFT's layers those groups do crowd each other. The assumption stands in for a real layer's defects and for reactions on top of it, so the groups' amounts can add up to more than a real face holds. One further run has a single group. Where a layer was calculated in two cells, and its lone fragment binds more strongly in the wider one than in the narrower, that gain is left out, as is any smaller repulsion. Once off its Al, the alane's amine is crowded with the precursor's residues, on its own layer's curve, but is raised by at most its binding."}, "checks_against_measurements": ["This model missed our pass mark against published processes (70% of each outcome right, and temperatures within 50 K, better than guessing their median and 75% in order). So did an earlier version, whose cases guided its changes. It ran at its own doses, on flat faces, and is fitted to no case, but wasn't built blind to any. Growth counted, self-limited or not, at any temperature that the paper tried, unless one foreign solid stayed favoured. The figures are rev-vdW-DF2's. Its new cases are too few for a pass. Of 6 processes that grew the metal, it grew it in 3, but all of those are just old cases with one more dose. In 6 that grew an oxide or a nitride, it grew no metal, but nothing else either. For 7 precursors, its temperatures of decomposition were a mean 219 K from the published ones (42% of the absolute temperature; +162 K with its sign), or 120 K (23%; +40 K) if their carbon can become graphite, against 85 K for guessing their median. Many of the published ones are only upper bounds, and one is disputed. On the old cases, which are no test of the changes, it grew the metal in 19 of the 24 that did (RPBE in 4, and rev-vdW-DF2 in 2 if every adsorbate crowds every other), and wrongly in 3 of the 11 that didn't. It was off by 78 K (16%; +58 K) in 18 lowest reported temperatures of growth, against 47 K for guessing, and by 267 K (50%; +255 K) in 8 of decomposition, or 126 K (24%; +37 K) with graphite, against 86 K. Temperatures outside 50 to 650 °C count as those ends, and without graphite 9 of the 15 precursors didn't decompose below 650 °C. Most of the processes that grew the metal burn the ligands of Ru, Rh or Ir, and none confirms the model's growth from a chloride, or of a silicide or an aluminide.", "The model also missed our pass mark on published processes for Co, Cu, Ni, Pt, W and four nitrides, with no silicide or aluminide among them. They were listed beforehand, but the model was then changed after runs on closely related cycles, and a few weren't calculated. In rev-vdW-DF2 it grew the metal in 13 of 15 that did (7 if every adsorbate crowds every other, and 4 in RPBE), though two of those were only a Cu precursor's own decomposition. The count stayed at 13 until more of nitrogen's steps were added, which made it 14, but that came after these results had been seen, so the gain is no test. It grew the metal in just 2 of 12 more that had been set aside as poorer tests. It grew a conducting nitride in 2 of 10 that did, and only from 450 °C. Of 28 that gave an oxide, another nitride or nothing, it wrongly grew the conductor in 11 (4 with that crowding), and nothing in 14. With O₂ or O₃ as the only co-reactant, all 12 processes of Co, Cu, Ni and W really gave oxides, but it gave the metal in 7. It was off by a mean 122 K (23% of the absolute temperature; +89 K with its sign) in 11 lowest reported temperatures of growth, most of all on the nitrides, against 79 K for guessing their median. In 11 temperatures of decomposition, many only bounds and none on Cu or Ni, it was off by 264 K (51%; +264 K), or 135 K (26%; +84 K) with graphite, against 66 K. Those figures count as 650 °C the 2 that didn't grow below that, and the 7 that didn't decompose (1 with graphite).", "Against the tabulated enthalpies of 26 whole reactions of 12 precursors (halides, carbonyls and RuO₄), for each molecule of precursor, the mean absolute error was 1.57 eV (47% of the mean size) in rev-vdW-DF2, 1.59 (47%) in r²SCAN+rVV10, 1.94 (57%) in optB88-vdW and 1.76 (52%) in RPBE. Every one was too far uphill in every method, so the methods' spread doesn't show this error. VASP repeated three of them in all but RPBE, and was a further 0.05 to 0.36 eV uphill (2% to 13% of the error). In rev-vdW-DF2, 93 differences between them of over 0.3 eV (5.1 on average) were 15% off, and 95% had the right sign. So rev-vdW-DF2 missed our pass mark (0.5 eV and 15%). For 3 that burn two precursors' ligands, the mean absolute error was 5.53 eV (8.9% of the mean size) in rev-vdW-DF2, 4.46 (7.1%) in r²SCAN+rVV10, 5.67 (9.1%) in optB88-vdW and 4.88 (7.8%) in RPBE. So rev-vdW-DF2 missed our pass mark (the same).", "Against 15 barriers of small molecules on Ru, Rh, Ir and NiAl, derived from measurements (three are those of functionals that match molecular beams, one of them RPBE), the mean absolute error was 0.41 eV (46% of the mean size) in rev-vdW-DF2, 0.50 (55%) in r²SCAN+rVV10, 0.35 (39%) in optB88-vdW and 0.16 (18%) in RPBE. On average rev-vdW-DF2 put the 7 from the gas 0.56 eV (77%) too low, the 5 splittings on the surface 0.29 eV (31%) too low and the 3 recombinations 0.28 eV (22%) too high. In rev-vdW-DF2, 29 differences between them of over 0.2 eV (0.87 on average) were 58% off, and 86% had the right sign. So rev-vdW-DF2 missed our pass mark (0.2 eV and 25%, with differences under 50% off and 85% right in sign). RPBE met it. Trends between faces are barely tested. No measured case had a halogen, a precursor or a large ligand, or was on Mo or a silicide.", "Against 9 binding energies of H, O and small molecules on Ru, Rh and Ir, derived from measurements, the mean absolute error was 0.33 eV (29% of the mean size) in rev-vdW-DF2, 0.49 (43%) in r²SCAN+rVV10, 0.33 (29%) in optB88-vdW and 0.29 (25%) in RPBE. In rev-vdW-DF2, all of them were too strong. RPBE's error is mostly that of NH₃ and two alkanes, which it binds too weakly or not at all. In rev-vdW-DF2, 7 differences between them of over 0.2 eV (0.61 on average) were 25% off, and 100% had the right sign. So rev-vdW-DF2 missed our pass mark (0.2 eV and 25%, with differences under 50% off and 85% right in sign). Trends between faces are barely tested. No measured case had a halogen, a precursor or a large ligand, or was on Mo or a compound."], "this_network": {"fragments": 114, "steps": {"with a saddle": 178, "with no saddle on their lowest proposed path": 4, "with an estimated top": 4, "dropped, since a fragment of theirs falls apart by itself": 1}, "layers": 21}, "how_steps_are_given": "Each functional's list is the reaction energy and the barrier (electronic, in eV), and log10 of the rate constant per second at 200, 300 and 400 °C. All are for the bare face, and count from reactants that lie apart, so crowding changes them. A rate is the constant times each reactant's coverage, and a landing's is for one site at its dose's pressure. The bonds and the prefactor are rev-vdW-DF2's, and the prefactor goes with the electronic barrier at 300 °C. The lists of fastest steps rank only scissions, chosen transfers and desorption, and not additions or most other reverse steps, which may be faster.", "cycle": {"simulation": "rev-vdW-DF2's at 400 °C", "outcome": "the cycles deposit an excess of the co-reactant's metal, with solid Al2O3 favoured; the co-reactant by itself, from the clean face, goes on depositing its own metal", "route": "A closed route for one unit of film, which doesn't run at any useful rate. It's pieced together from the commonest steps in any of that simulation's cycles, with a preference for taking up a co-reactant and for ordinary by-products. It builds more of a large ligand than it takes up, by running that ligand's breakdown backwards. That is unlikely to be real, as the listed steps can make few other large molecules.", "net": {"reaction": "Zr(CH3O)(MeCp)2(CH3)(g) + 25/6 AlH3(N(CH3)3)(g) → ZrAl3(s) + 7/6 Al(MeCp)(g) + cyclo[C(CH2)CHCHCHCH](g) + 25/6 N(CH3)3(g) + CO(g) + 55/6 H2(g)", "electronic energy, and free energy at 200, 300 and 400 °C with each gas at 1 bar, in eV": {"rev-vdW-DF2": [5.94, -1.87, -3.29, -4.72], "r²SCAN+rVV10": [6.93, -0.88, -2.3, -3.73], "optB88-vdW": [6.72, -1.09, -2.51, -3.94], "RPBE": [4.04, -3.77, -5.19, -6.62]}, "agreement": "The functionals agree on the sign at 300 °C, where they differ by up to 2.89 eV, or 87% of its mean size."}, "doses": [{"dose": "Zr(CH3O)(MeCp)2(CH3)", "sum": "Zr(CH3O)(MeCp)2(CH3)(g) + 4 Al* → ZrAl3(s) + Al(MeCp)(g) + cyclo[C(CH2)CHCHCHCH](g) + 1/6 cyclo[C(CH)CCCHCH]* + CO(g) + 13/4 H2(g)", "steps": [{"step": "Zr(CH3O)(MeCp)2(CH3)(g) → Zr(CH3O)(MeCp)2(CH3)*", "rev-vdW-DF2": [-1.31, 0.0, 3.7, 3.6, 3.6], "r²SCAN+rVV10": [-1.42, 0.0, 3.7, 3.6, 3.6], "optB88-vdW": [-1.47, 0.0, 3.7, 3.6, 3.6], "RPBE": [0.22, 0.22, -6.5, -5.9, -5.4]}, {"step": "Zr(CH3O)(MeCp)2(CH3)* → Zr(CH3O)(MeCp)2* + CH3*", "rev-vdW-DF2": [-0.73, 0.44, 8.7, 9.4, 10.0], "r²SCAN+rVV10": [-0.66, 0.48, 8.2, 9.0, 9.6], "optB88-vdW": [-0.71, 0.47, 8.3, 9.2, 9.8], "RPBE": [-0.73, 0.58, 7.1, 8.2, 8.9], "bonds_at_the_saddle": "Zr–C 3.28 Å", "log10_prefactor": 13.3}, {"step": "Zr(CH3O)(MeCp)2* → Zr(CH3O)(MeCp)* + (MeCp)*", "note": "Its lowest proposed path had no saddle. Any further barrier is the height of a pose on that path over the lowest one.", "rev-vdW-DF2": [-0.26, 0.59, 8.0, 9.1, 9.9], "r²SCAN+rVV10": [-0.3, 0.57, 8.2, 9.3, 10.1], "optB88-vdW": [-0.16, 0.71, 6.7, 8.1, 9.0], "RPBE": [-0.29, 0.88, 4.9, 6.5, 7.7], "log10_prefactor": 14.3}, {"step": "Zr(CH3O)(MeCp)* → Zr(MeCp)* + CH3O*", "rev-vdW-DF2": [-0.09, 0.82, 4.3, 5.8, 6.9], "r²SCAN+rVV10": [-0.08, 0.93, 3.1, 4.8, 6.0], "optB88-vdW": [-0.08, 0.83, 4.2, 5.7, 6.8], "RPBE": [-0.27, 0.74, 5.1, 6.5, 7.5], "bonds_at_the_saddle": "Zr–O 3.01 Å", "log10_prefactor": 13.0}, {"step": "Zr(MeCp)* → Zr(cyclo[C(CH2)CHCHCHCH])* + H*", "rev-vdW-DF2": [0.27, 0.93, 3.8, 5.2, 6.3], "r²SCAN+rVV10": [0.26, 1.0, 3.0, 4.6, 5.7], "optB88-vdW": [0.31, 1.0, 3.0, 4.6, 5.8], "RPBE": [0.44, 1.11, 1.8, 3.7, 4.9], "bonds_at_the_saddle": "C–H 1.66 Å", "log10_prefactor": 13.4}, {"step": "Zr(cyclo[C(CH2)CHCHCHCH])* → Zr* + cyclo[C(CH2)CHCHCHCH]*", "rev-vdW-DF2": [1.98, 2.56, -13.9, -9.3, -6.0], "r²SCAN+rVV10": [2.1, 2.77, -16.2, -11.2, -7.6], "optB88-vdW": [1.94, 2.48, -13.1, -8.6, -5.4], "RPBE": [2.01, 2.68, -15.2, -10.3, -6.9], "bonds_at_the_saddle": "Zr–C 3.39 Å", "log10_prefactor": 13.2}, {"step": "Al* + (MeCp)* → Al(MeCp)*", "note": "Its top is the highest of several saddles.", "rev-vdW-DF2": [0.02, 0.65, 5.4, 6.6, 7.5], "r²SCAN+rVV10": [-0.04, 0.72, 4.7, 6.0, 7.0], "optB88-vdW": [0.05, 0.67, 5.2, 6.4, 7.3], "RPBE": [-0.08, 0.69, 5.0, 6.2, 7.2], "bonds_at_the_saddle": "Al–C 2.50 Å", "log10_prefactor": 12.4}, {"step": "Al(MeCp)* → Al(MeCp)(g)", "rev-vdW-DF2": [1.91, 1.91, -2.3, 1.0, 3.4], "r²SCAN+rVV10": [2.24, 2.24, -5.8, -1.8, 0.9], "optB88-vdW": [1.84, 1.84, -1.5, 1.7, 3.9], "RPBE": [1.17, 1.17, 5.5, 7.5, 8.9], "log10_prefactor": 17.8}, {"step": "cyclo[C(CH2)CHCHCHCH]* → cyclo[C(CH2)CHCHCHCH](g)", "rev-vdW-DF2": [1.98, 1.98, -3.5, 0.1, 2.5], "r²SCAN+rVV10": [2.1, 2.1, -4.8, -1.0, 1.6], "optB88-vdW": [1.96, 1.96, -3.3, 0.2, 2.7], "RPBE": [0.99, 0.99, 7.0, 8.7, 9.9], "log10_prefactor": 17.4}, {"step": "CH3O* → CH3* + O*", "rev-vdW-DF2": [-0.94, 1.37, 0.2, 2.6, 4.4], "r²SCAN+rVV10": [-0.96, 1.4, 0.0, 2.4, 4.2], "optB88-vdW": [-1.06, 1.27, 1.3, 3.5, 5.1], "RPBE": [-0.88, 1.46, -0.7, 1.9, 3.7], "bonds_at_the_saddle": "C–O 2.11 Å", "log10_prefactor": 14.7}, {"step": "CH3* → CH2* + H*", "times": "2", "rev-vdW-DF2": [-0.19, 1.27, -0.1, 2.0, 3.5], "r²SCAN+rVV10": [-0.21, 1.28, -0.2, 1.9, 3.4], "optB88-vdW": [-0.19, 1.35, -0.9, 1.3, 2.9], "RPBE": [-0.04, 1.44, -1.8, 0.6, 2.3], "bonds_at_the_saddle": "C–H 1.62 Å", "log10_prefactor": 13.2}, {"step": "CH2* → CH* + H*", "times": "2", "rev-vdW-DF2": [0.4, 1.18, 2.0, 3.9, 5.3], "r²SCAN+rVV10": [0.32, 1.28, 0.9, 3.1, 4.6], "optB88-vdW": [0.4, 1.22, 1.6, 3.6, 5.0], "RPBE": [0.58, 1.36, 0.1, 2.4, 4.0], "bonds_at_the_saddle": "C–H 1.75 Å", "log10_prefactor": 14.3}, {"step": "CH* → C* + H*", "rev-vdW-DF2": [0.66, 1.62, -3.1, -0.2, 1.7], "r²SCAN+rVV10": [0.78, 1.88, -5.8, -2.5, -0.2], "optB88-vdW": [0.62, 1.62, -3.0, -0.2, 1.8], "RPBE": [0.76, 1.75, -4.4, -1.4, 0.8], "bonds_at_the_saddle": "C–H 1.59 Å", "log10_prefactor": 14.0}, {"step": "2 CH* → C2H2*", "times": "1/3", "rev-vdW-DF2": [-0.13, 0.97, 2.0, 3.8, 5.0], "r²SCAN+rVV10": [-0.02, 1.27, -1.2, 1.1, 2.8], "optB88-vdW": [-0.02, 1.03, 1.3, 3.3, 4.6], "RPBE": [-0.18, 0.96, 2.1, 3.9, 5.1], "bonds_at_the_saddle": "C–C 2.19 Å", "log10_prefactor": 12.3}, {"step": "C2H2* → CHC* + H*", "times": "1/3", "rev-vdW-DF2": [0.8, 1.63, -2.1, 0.7, 2.7], "r²SCAN+rVV10": [0.99, 1.89, -4.8, -1.6, 0.7], "optB88-vdW": [0.78, 1.61, -1.8, 0.9, 2.8], "RPBE": [0.84, 1.67, -2.4, 0.4, 2.4], "bonds_at_the_saddle": "C–H 1.92 Å", "log10_prefactor": 15.1}, {"step": "CHC* → C2* + H*", "times": "1/6", "rev-vdW-DF2": [0.36, 0.9, 5.0, 6.5, 7.5], "r²SCAN+rVV10": [0.37, 0.98, 4.1, 5.8, 6.9], "optB88-vdW": [0.32, 0.86, 5.4, 6.8, 7.8], "RPBE": [0.36, 0.92, 4.8, 6.3, 7.4], "bonds_at_the_saddle": "C–H 1.86 Å", "log10_prefactor": 14.4}, {"step": "CHC* + CH* → CHCHC*", "times": "1/6", "rev-vdW-DF2": [-0.54, 0.82, 3.9, 5.4, 6.5], "r²SCAN+rVV10": [-0.48, 0.86, 3.4, 5.1, 6.2], "optB88-vdW": [-0.48, 0.84, 3.6, 5.2, 6.3], "RPBE": [-0.64, 0.81, 3.9, 5.5, 6.5], "bonds_at_the_saddle": "C–C 2.09 Å", "log10_prefactor": 12.6}, {"step": "CHCHC* + C2* → CCHCHCC*", "times": "1/6", "rev-vdW-DF2": [-0.45, 1.0, 1.9, 3.8, 5.1], "r²SCAN+rVV10": [-0.57, 1.06, 1.3, 3.3, 4.7], "optB88-vdW": [-0.47, 1.03, 1.6, 3.5, 4.9], "RPBE": [-0.48, 1.1, 0.9, 2.9, 4.4], "bonds_at_the_saddle": "C–C 2.10 Å", "log10_prefactor": 12.6}, {"step": "CCHCHCC* + CH* → CHCCHCHCC*", "times": "1/6", "rev-vdW-DF2": [-0.16, 0.93, 2.5, 4.2, 5.4], "r²SCAN+rVV10": [0.11, 1.24, -0.8, 1.4, 3.0], "optB88-vdW": [0.01, 1.03, 1.4, 3.3, 4.6], "RPBE": [-0.15, 0.93, 2.4, 4.1, 5.3], "bonds_at_the_saddle": "C–C 2.32 Å", "log10_prefactor": 12.3}, {"step": "CHCCHCHCC* → cyclo[C(CH)CCCHCH]*", "times": "1/6", "rev-vdW-DF2": [-0.69, 0.93, 2.9, 4.7, 5.9], "r²SCAN+rVV10": [-0.75, 0.95, 2.7, 4.5, 5.8], "optB88-vdW": [-0.69, 0.9, 3.2, 4.9, 6.1], "RPBE": [-0.76, 0.81, 4.2, 5.7, 6.8], "bonds_at_the_saddle": "C–C 2.22 Å", "log10_prefactor": 12.8}, {"step": "C* + O* → CO*", "note": "Its lowest proposed path had no saddle. Any further barrier is the height of a pose on that path over the lowest one.", "rev-vdW-DF2": [1.55, 1.91, -7.2, -3.6, -1.0], "r²SCAN+rVV10": [1.75, 2.09, -9.1, -5.2, -2.4], "optB88-vdW": [1.76, 2.06, -8.8, -4.9, -2.1], "RPBE": [1.1, 1.78, -5.8, -2.4, 0.0], "log10_prefactor": 13.2}, {"step": "CO* → CO(g)", "rev-vdW-DF2": [1.08, 1.08, 4.8, 6.6, 7.9], "r²SCAN+rVV10": [1.06, 1.06, 5.0, 6.8, 8.1], "optB88-vdW": [1.03, 1.03, 5.3, 7.0, 8.3], "RPBE": [0.66, 0.66, 9.3, 10.3, 11.1], "log10_prefactor": 16.1}, {"step": "2 H* → H2*", "times": "13/4", "note": "Its top is the highest of several saddles.", "rev-vdW-DF2": [0.5, 1.0, 2.9, 4.7, 6.0], "r²SCAN+rVV10": [0.6, 1.1, 1.8, 3.8, 5.2], "optB88-vdW": [0.48, 1.07, 2.1, 4.1, 5.5], "RPBE": [0.38, 1.03, 2.6, 4.5, 5.8], "bonds_at_the_saddle": "H–H 1.08 Å", "log10_prefactor": 13.5}, {"step": "H2* → H2(g)", "times": "13/4", "rev-vdW-DF2": [0.06, 0.06, 11.4, 11.4, 11.3], "r²SCAN+rVV10": [0.05, 0.05, 11.5, 11.4, 11.4], "optB88-vdW": [0.07, 0.07, 11.3, 11.3, 11.2], "RPBE": [-0.01, 0.0, 12.1, 11.9, 11.8], "log10_prefactor": 11.9}, {"step": "Zr* → Zr(s)", "reaction_energy_eV": {"rev-vdW-DF2": -0.55, "r²SCAN+rVV10": -0.43, "optB88-vdW": -0.56, "RPBE": -0.34}}, {"step": "1/3 Zr(s) + Al* → 1/3 ZrAl3(s)", "times": "3", "reaction_energy_eV": {"rev-vdW-DF2": -0.68, "r²SCAN+rVV10": -0.76, "optB88-vdW": -0.66, "RPBE": -0.64}}]}, {"dose": "AlH3(N(CH3)3)", "sum": "25/6 AlH3(N(CH3)3)(g) + 1/6 cyclo[C(CH)CCCHCH]* → 1/6 Al(MeCp)(g) + 4 Al* + 25/6 N(CH3)3(g) + 71/12 H2(g)", "steps": [{"step": "AlH3(N(CH3)3)(g) → AlH3(N(CH3)3)*", "times": "25/6", "rev-vdW-DF2": [-1.72, 0.0, 4.9, 4.9, 4.9], "r²SCAN+rVV10": [-1.93, 0.0, 4.9, 4.9, 4.9], "optB88-vdW": [-1.66, 0.0, 4.9, 4.9, 4.9], "RPBE": [-0.9, 0.0, 4.9, 4.9, 4.9]}, {"step": "AlH3(N(CH3)3)* → AlH2(N(CH3)3)* + H*", "times": "25/6", "note": "Its top isn't a converged saddle, but is held where a learned potential's was.", "rev-vdW-DF2": [-0.1, 0.07, 12.0, 12.1, 12.2], "r²SCAN+rVV10": [-0.12, 0.08, 11.9, 12.0, 12.1], "optB88-vdW": [-0.06, 0.08, 11.9, 12.0, 12.1], "RPBE": [-0.13, 0.06, 12.1, 12.2, 12.3], "log10_prefactor": 12.7}, {"step": "AlH2(N(CH3)3)* → AlH(N(CH3)3)* + H*", "times": "4", "rev-vdW-DF2": [0.16, 0.36, 10.0, 10.7, 11.1], "r²SCAN+rVV10": [0.2, 0.43, 9.2, 10.0, 10.5], "optB88-vdW": [0.18, 0.37, 9.9, 10.5, 11.0], "RPBE": [0.14, 0.36, 10.0, 10.7, 11.1], "bonds_at_the_saddle": "Al–H 3.24 Å", "log10_prefactor": 13.8}, {"step": "AlH2(N(CH3)3)* → AlH2* + N(CH3)3*", "times": "1/6", "rev-vdW-DF2": [0.06, 0.63, 6.7, 7.9, 8.7], "r²SCAN+rVV10": [0.12, 0.77, 5.3, 6.7, 7.7], "optB88-vdW": [0.05, 0.6, 7.1, 8.2, 9.0], "RPBE": [0.08, 0.53, 7.9, 8.9, 9.6], "bonds_at_the_saddle": "Al–N 3.02 Å", "log10_prefactor": 13.5}, {"step": "AlH(N(CH3)3)* → Al(N(CH3)3)* + H*", "times": "4", "rev-vdW-DF2": [0.05, 0.37, 9.1, 9.8, 10.3], "r²SCAN+rVV10": [-0.02, 0.41, 8.6, 9.4, 9.9], "optB88-vdW": [0.08, 0.36, 9.2, 9.9, 10.4], "RPBE": [-0.07, 0.34, 9.4, 10.1, 10.5], "bonds_at_the_saddle": "Al–H 2.85 Å", "log10_prefactor": 13.0}, {"step": "Al(N(CH3)3)* → Al* + N(CH3)3*", "times": "4", "rev-vdW-DF2": [-0.34, 0.4, 9.4, 10.1, 10.6], "r²SCAN+rVV10": [-0.28, 0.57, 7.6, 8.6, 9.3], "optB88-vdW": [-0.35, 0.36, 9.8, 10.4, 10.8], "RPBE": [-0.18, 0.33, 10.2, 10.7, 11.1], "bonds_at_the_saddle": "Al–N 3.15 Å", "log10_prefactor": 13.6}, {"step": "N(CH3)3* → N(CH3)3(g)", "times": "25/6", "rev-vdW-DF2": [1.15, 1.15, 5.4, 7.3, 8.6], "r²SCAN+rVV10": [1.26, 1.26, 4.3, 6.4, 7.8], "optB88-vdW": [1.2, 1.2, 4.9, 6.9, 8.2], "RPBE": [0.39, 0.39, 13.0, 13.1, 13.1], "log10_prefactor": 17.4}, {"step": "cyclo[C(CH)CCCHCH]* + H* → cyclo[C(CH2)CCCHCH]*", "times": "1/6", "rev-vdW-DF2": [-0.18, 1.16, 1.0, 3.2, 4.7], "r²SCAN+rVV10": [-0.19, 1.21, 0.5, 2.7, 4.3], "optB88-vdW": [-0.21, 1.23, 0.3, 2.6, 4.2], "RPBE": [-0.34, 1.24, 0.2, 2.5, 4.1], "bonds_at_the_saddle": "C–H 1.52 Å", "log10_prefactor": 13.4}, {"step": "cyclo[C(CH2)CCCHCH]* + H* → cyclo[C(CH2)CHCCHCH]*", "times": "1/6", "rev-vdW-DF2": [0.14, 0.95, 3.1, 4.9, 6.1], "r²SCAN+rVV10": [0.13, 1.01, 2.5, 4.4, 5.7], "optB88-vdW": [0.17, 0.99, 2.7, 4.5, 5.8], "RPBE": [0.08, 0.99, 2.7, 4.6, 5.8], "bonds_at_the_saddle": "C–H 1.73 Å", "log10_prefactor": 13.3}, {"step": "cyclo[C(CH2)CHCCHCH]* + H* → cyclo[C(CH3)CHCCHCH]*", "times": "1/6", "rev-vdW-DF2": [-0.25, 0.9, 3.5, 5.3, 6.6], "r²SCAN+rVV10": [-0.27, 0.99, 2.6, 4.5, 5.9], "optB88-vdW": [-0.3, 0.8, 4.6, 6.2, 7.3], "RPBE": [-0.7, 0.58, 6.9, 8.1, 9.0], "bonds_at_the_saddle": "C–H 2.04 Å", "log10_prefactor": 13.2}, {"step": "cyclo[C(CH3)CHCCHCH]* + H* → (MeCp)*", "times": "1/6", "rev-vdW-DF2": [-0.31, 0.94, 3.3, 4.9, 6.1], "r²SCAN+rVV10": [-0.33, 0.99, 2.8, 4.5, 5.8], "optB88-vdW": [-0.29, 1.06, 2.0, 3.9, 5.2], "RPBE": [-0.29, 1.08, 1.7, 3.7, 5.1], "bonds_at_the_saddle": "C–H 1.68 Å", "log10_prefactor": 13.2}, {"step": "AlH2* + (MeCp)* → AlH2(MeCp)*", "times": "1/6", "rev-vdW-DF2": [-0.44, 0.19, 10.2, 10.6, 10.9], "r²SCAN+rVV10": [-0.5, 0.19, 10.3, 10.7, 10.9], "optB88-vdW": [-0.43, 0.2, 10.2, 10.6, 10.8], "RPBE": [-0.33, 0.25, 9.6, 10.1, 10.4], "bonds_at_the_saddle": "Al–C 2.38 Å", "log10_prefactor": 12.3}, {"step": "AlH2(MeCp)* → AlH(MeCp)* + H*", "times": "1/6", "rev-vdW-DF2": [0.22, 0.41, 9.6, 10.4, 10.9], "r²SCAN+rVV10": [0.25, 0.47, 9.0, 9.8, 10.4], "optB88-vdW": [0.25, 0.43, 9.4, 10.2, 10.7], "RPBE": [0.18, 0.36, 10.1, 10.8, 11.2], "bonds_at_the_saddle": "Al–H 3.20 Å", "log10_prefactor": 13.9}, {"step": "AlH(MeCp)* → Al(MeCp)* + H*", "times": "1/6", "rev-vdW-DF2": [0.05, 0.21, 10.9, 11.3, 11.6], "r²SCAN+rVV10": [-0.01, 0.19, 11.1, 11.5, 11.8], "optB88-vdW": [0.08, 0.21, 10.9, 11.4, 11.6], "RPBE": [-0.11, 0.09, 12.2, 12.4, 12.5], "bonds_at_the_saddle": "Al–H 2.45 Å", "log10_prefactor": 13.2}, {"step": "Al(MeCp)* → Al(MeCp)(g)", "times": "1/6", "values": "as above"}, {"step": "2 H* → H2*", "times": "71/12", "values": "as above"}, {"step": "H2* → H2(g)", "times": "71/12", "values": "as above"}]}]}, "competing_reactions": {"fastest_steps_of_each_reactant_and_ligand": {"Zr(CH3O)(MeCp)2(CH3)*": [{"step": "Zr(CH3O)(MeCp)2(CH3)* → Zr(CH3O)(MeCp)2* + CH3*", "values": "as above"}, {"step": "Zr(CH3O)(MeCp)2(CH3)* → Zr(CH3O)(MeCp)2(CH3)(g)", "rev-vdW-DF2": [1.31, 1.31, 7.0, 9.2, 10.7], "r²SCAN+rVV10": [1.42, 1.42, 5.7, 8.2, 9.9], "optB88-vdW": [1.47, 1.47, 5.2, 7.8, 9.5], "RPBE": [-0.22, 0.0, 13.0, 13.1, 13.1], "log10_prefactor": 20.7}, {"step": "Zr(CH3O)(MeCp)2(CH3)* → Zr(CH3O)(MeCp)2(CH2)* + H*", "rev-vdW-DF2": [-0.68, 0.66, 7.1, 8.0, 8.7], "r²SCAN+rVV10": [-0.76, 0.71, 6.5, 7.6, 8.3], "optB88-vdW": [-0.64, 0.72, 6.3, 7.4, 8.2], "RPBE": [-0.36, 0.89, 4.6, 6.0, 7.0], "bonds_at_the_saddle": "C–H 1.53 Å", "log10_prefactor": 13.8}], "AlH3(N(CH3)3)*": [{"step": "AlH3(N(CH3)3)* → AlH2(N(CH3)3)* + H*", "values": "as above"}, {"step": "AlH3(N(CH3)3)* → AlH3* + N(CH3)3*", "rev-vdW-DF2": [-0.21, 0.71, 6.0, 7.2, 8.1], "r²SCAN+rVV10": [-0.21, 0.83, 4.6, 6.1, 7.1], "optB88-vdW": [-0.23, 0.71, 6.0, 7.2, 8.1], "RPBE": [-0.22, 0.58, 7.3, 8.3, 9.0], "bonds_at_the_saddle": "Al–N 3.17 Å", "log10_prefactor": 13.4}, {"step": "AlH3(N(CH3)3)* → AlH3(N(CH3)3)(g)", "rev-vdW-DF2": [1.72, 1.72, -0.4, 2.8, 4.9], "r²SCAN+rVV10": [1.93, 1.93, -2.5, 1.0, 3.4], "optB88-vdW": [1.66, 1.66, 0.4, 3.4, 5.4], "RPBE": [0.9, 0.9, 8.4, 10.0, 11.0], "log10_prefactor": 17.9}], "CH3*": [{"step": "CH3* → CH2* + H*", "values": "as above"}, {"step": "CH3* → CH3(g)", "rev-vdW-DF2": [2.19, 2.19, -6.6, -2.8, -0.2], "r²SCAN+rVV10": [2.03, 2.03, -5.0, -1.5, 1.0], "optB88-vdW": [2.19, 2.19, -6.7, -2.8, -0.2], "RPBE": [1.84, 1.84, -3.0, 0.2, 2.4], "log10_prefactor": 16.4}], "(MeCp)*": [{"step": "(MeCp)* → cyclo[C(CH3)CHCCHCH]* + H*", "rev-vdW-DF2": [0.31, 1.25, 1.3, 3.3, 4.7], "r²SCAN+rVV10": [0.33, 1.31, 0.6, 2.7, 4.2], "optB88-vdW": [0.29, 1.35, 0.2, 2.4, 4.0], "RPBE": [0.29, 1.37, 0.0, 2.2, 3.8], "bonds_at_the_saddle": "C–H 1.68 Å", "log10_prefactor": 14.3}, {"step": "(MeCp)* → cyclo[C(CH2)CHCHCHCH]* + H*", "rev-vdW-DF2": [0.3, 1.28, 0.4, 2.4, 3.9], "r²SCAN+rVV10": [0.33, 1.39, -0.8, 1.5, 3.1], "optB88-vdW": [0.32, 1.3, 0.2, 2.3, 3.7], "RPBE": [0.45, 1.47, -1.6, 0.8, 2.5], "bonds_at_the_saddle": "C–H 1.76 Å", "log10_prefactor": 13.7}], "CH3O*": [{"step": "CH3O* → CH3* + O*", "values": "as above"}, {"step": "CH3O* → HCHO* + H*", "rev-vdW-DF2": [0.87, 1.99, -6.6, -3.3, -0.9], "r²SCAN+rVV10": [0.98, 2.09, -7.7, -4.2, -1.7], "optB88-vdW": [0.82, 2.03, -7.1, -3.7, -1.2], "RPBE": [0.85, 2.1, -7.8, -4.3, -1.8], "bonds_at_the_saddle": "C–H 1.74 Å", "log10_prefactor": 14.2}], "N(CH3)3*": [{"step": "N(CH3)3* → N(CH3)3(g)", "values": "as above"}, {"step": "N(CH3)3* → CH3N(CH2)CH3* + H*", "rev-vdW-DF2": [-0.19, 1.46, -1.1, 1.3, 3.0], "r²SCAN+rVV10": [-0.2, 1.53, -1.9, 0.6, 2.4], "optB88-vdW": [-0.21, 1.51, -1.6, 0.9, 2.7], "RPBE": [-0.05, 1.56, -2.2, 0.4, 2.3], "bonds_at_the_saddle": "C–H 1.52 Å", "log10_prefactor": 14.1}]}, "the_precursor_alone": {"about": "One dose and purge of the precursor on the clean face at 400 °C, in rev-vdW-DF2's simulation.", "gases_given_off_less_taken_up_per_nm2": {"H2(g)": 5.3, "Zr(CH3O)(MeCp)2(CH3)(g)": -1.0, "cyclo[C(CH2)CHCHCHCH](g)": 0.027, "CH4(g)": 0.018, "Al(MeCp)(g)": 0.0056}, "left_on_each_nm2": {"O*": 1.0, "Zr(cyclo[C(CH2)CHCHCHCH])*": 1.0, "cyclo[C(CH)CCCHCH]*": 0.92, "C*": 0.45, "cyclo[CCCCHCH]*": 0.33, "Al*": 0.2}, "one_of_its_routes": "Zr(CH3O)(MeCp)2(CH3)(g) → Zr(cyclo[C(CH2)CHCHCHCH])* + cyclo[C(CH)CCCHCH]* + 2/5 cyclo[CCCCHCH]* + 51/10 H2(g) + O*", "steps": [{"step": "Zr(CH3O)(MeCp)2(CH3)(g) → Zr(CH3O)(MeCp)2(CH3)*", "values": "as above"}, {"step": "Zr(CH3O)(MeCp)2(CH3)* → Zr(CH3O)(MeCp)2* + CH3*", "values": "as above"}, {"step": "Zr(CH3O)(MeCp)2* → Zr(CH3O)(MeCp)* + (MeCp)*", "values": "as above"}, {"step": "Zr(CH3O)(MeCp)* → Zr(MeCp)* + CH3O*", "values": "as above"}, {"step": "Zr(MeCp)* → Zr(cyclo[C(CH2)CHCHCHCH])* + H*", "values": "as above"}, {"step": "(MeCp)* → cyclo[C(CH3)CHCCHCH]* + H*", "values": "as above"}, {"step": "cyclo[C(CH3)CHCCHCH]* → cyclo[C(CH2)CHCCHCH]* + H*", "rev-vdW-DF2": [0.25, 1.15, 1.3, 3.1, 4.5], "r²SCAN+rVV10": [0.27, 1.26, 0.1, 2.2, 3.7], "optB88-vdW": [0.3, 1.11, 1.7, 3.5, 4.8], "RPBE": [0.7, 1.28, -0.1, 2.0, 3.5], "bonds_at_the_saddle": "C–H 2.04 Å", "log10_prefactor": 13.3}, {"step": "cyclo[C(CH2)CHCCHCH]* → cyclo[C(CH2)CCCHCH]* + H*", "rev-vdW-DF2": [-0.14, 0.82, 5.6, 6.9, 7.8], "r²SCAN+rVV10": [-0.13, 0.88, 4.9, 6.3, 7.4], "optB88-vdW": [-0.17, 0.82, 5.5, 6.8, 7.8], "RPBE": [-0.08, 0.9, 4.7, 6.1, 7.2], "bonds_at_the_saddle": "C–H 1.73 Å", "log10_prefactor": 14.1}, {"step": "cyclo[C(CH2)CCCHCH]* → cyclo[C(CH)CCCHCH]* + H*", "rev-vdW-DF2": [0.18, 1.34, 0.5, 2.7, 4.3], "r²SCAN+rVV10": [0.19, 1.4, -0.1, 2.2, 3.9], "optB88-vdW": [0.21, 1.44, -0.5, 1.9, 3.6], "RPBE": [0.34, 1.58, -2.0, 0.7, 2.5], "bonds_at_the_saddle": "C–H 1.52 Å", "log10_prefactor": 14.5}, {"step": "CH3O* → CH3* + O*", "values": "as above"}, {"step": "CH3* → CH2* + H*", "times": "2", "values": "as above"}, {"step": "CH2* → CH* + H*", "times": "2", "values": "as above"}, {"step": "2 CH* → C2H2*", "times": "4/5", "values": "as above"}, {"step": "C2H2* → CHC* + H*", "times": "4/5", "values": "as above"}, {"step": "CHC* → C2* + H*", "times": "2/5", "values": "as above"}, {"step": "CHC* + CH* → CHCHC*", "times": "2/5", "values": "as above"}, {"step": "CHCHC* + C2* → CCHCHCC*", "times": "2/5", "values": "as above"}, {"step": "CCHCHCC* → cyclo[CCCCHCH]*", "times": "2/5", "rev-vdW-DF2": [-0.28, 0.64, 5.7, 6.8, 7.6], "r²SCAN+rVV10": [-0.16, 0.81, 3.8, 5.3, 6.4], "optB88-vdW": [-0.21, 0.66, 5.5, 6.6, 7.5], "RPBE": [-0.3, 0.59, 6.1, 7.2, 8.0], "bonds_at_the_saddle": "C–C 2.38 Å", "log10_prefactor": 12.4}, {"step": "2 H* → H2*", "times": "51/10", "values": "as above"}, {"step": "H2* → H2(g)", "times": "51/10", "values": "as above"}]}, "by_thermodynamics": {"about": "Each reactant's most favourable overall reaction by itself or with the film, whatever its rate, among the calculated solids and this network's gases, by rev-vdW-DF2's free energy at 300 °C.", "Zr(CH3O)(MeCp)2(CH3)": {"reaction": "54/13 ZrAl3(s) + Zr(CH3O)(MeCp)2(CH3)(g) → 1/3 Al2O3(s) + 2.949 Al4C3(s) + 67/13 ZrC(s) + 10 H2(g)", "electronic energy, and free energy at 200, 300 and 400 °C with each gas at 1 bar, in eV": {"rev-vdW-DF2": [-5.54, -12.14, -13.01, -13.91], "r²SCAN+rVV10": [-6.08, -12.68, -13.55, -14.45], "optB88-vdW": [-7.47, -14.07, -14.94, -15.84], "RPBE": [-0.17, -6.77, -7.64, -8.54]}, "agreement": "The functionals agree on the sign at 300 °C, where they differ by up to 7.30 eV, or 59% of its mean size."}, "AlH3(N(CH3)3)": {"reaction": "12/13 ZrAl3(s) + AlH3(N(CH3)3)(g) → 9/13 Al4C3(s) + AlN(s) + 12/13 ZrC(s) + 6 H2(g)", "electronic energy, and free energy at 200, 300 and 400 °C with each gas at 1 bar, in eV": {"rev-vdW-DF2": [-2.7, -6.27, -6.79, -7.33], "r²SCAN+rVV10": [-2.85, -6.42, -6.94, -7.49], "optB88-vdW": [-3.21, -6.78, -7.3, -7.84], "RPBE": [-1.3, -4.87, -5.4, -5.94]}, "agreement": "The functionals agree on the sign at 300 °C, where they differ by up to 1.90 eV, or 29% of its mean size."}}, "decomposition_in_the_gas": {"method": "Single points in Gaussian bases in our DFT code, on PBE0-D3(BJ) structures, for the single steps that a search with the learned potential OrbMol-v2 found likeliest. Saddles have transition-state theory's rates, and bonds that break without one a ceiling, from rejoining at every collision. The rates are for 10 Pa of the vapour in 100 Pa of N2, and are forward ones alone, so less is lost where the products rejoin. Surfaces, chains and routes of several steps aren't counted, and can be far faster. Against 5 measured rates of silanes' and aluminium alkyls' eliminations at high pressure, the rates were off by a mean factor of 18.1 in ωB97M-V, 19.8 in PBE0-D3(BJ) and 86.0 in r²SCAN-D4. As free-energy barriers, in ωB97M-V, 8 differences between them of over 0.2 eV (0.68 on average) were 29% off, and 100% had the right sign. So ωB97M-V missed our pass mark (tenfold, with differences under 50% off and 85% right in sign). No transition metal's rate was checked, nor the slowing at low pressure. These rates aren't in the simulation.", "Zr(CH3O)(MeCp)2(CH3)": {"fastest_at_400_°C": "Zr(CH3O)(MeCp)2(CH3) → Zr(HCHO)(MeCp)2 + CH4", "log10 of the calculated channels' forward rate per second at 200, 300 and 400 °C": {"ωB97M-V": [-4.4, -1.5, 0.6], "PBE0-D3(BJ)": [-2.4, 0.2, 2.0], "r²SCAN-D4": [-1.9, 0.6, 2.4], "ωB97M(2)": [-3.8, -0.9, 1.0]}}, "AlH3(N(CH3)3)": {"fastest_at_400_°C": "AlH3(N(CH3)3) → AlH3 + N(CH3)3", "log10 of a ceiling on the calculated channels' forward rate per second at 200, 300 and 400 °C": {"ωB97M-V": [2.3, 4.2, 5.3], "PBE0-D3(BJ)": [2.3, 4.2, 5.3], "r²SCAN-D4": [2.0, 4.1, 5.2], "ωB97M(2)": [2.2, 4.2, 5.3], "CCSD(T)": [2.1, 4.1, 5.3]}}}}, "simulated_growth": {"about": "Simulated every 25 °C. Growth is the metal's atoms a nm² in the last cycle, and counts from 0.15. It's unlimited, as in chemical vapour deposition, if it's over 30 or if a dose of the precursor by itself still deposits over a quarter as much after 200 to 1,900 s of it, on the shared steps, which lack any traps or routes that this cycle's add. That deposit may then still be changing, by tenfold or more. What one reactant deposits otherwise is named at about that share, and etching is a net loss of the metal. Such rates assume an endless supply of gas. Self-limited growth needn't be saturated, since the cycle may clear the residues that stop a reactant by itself. A window is where growth is self-limited, the metal's share of the deposit is within 9 at.% of the film's, the precursor doesn't go on depositing with its residues, and no foreign solid is named. One is named only if it's favoured at the end of every dose (in unlimited growth, of the precursor's), among the elements and the incomplete set of compounds, nearly all binary, that were calculated. The face also has to hold over one atom a nm² of each of its foreign elements, even if only in whole ligands, so a solid may be favoured within a window too. Of several, the one that gains most for each of its atoms is named, though another may be more stable. All four functionals put every checked deposition from a halide, a carbonyl or RuO4 too far uphill, by about half of its enthalpy's mean size, so a lack of growth, or etching, may be false even where they agree.", "doubt": "The precursor's carbon has no sink in the model's main runs, so any that stays shuts the face, and limits the growth by assumption. A lack of deposition by the precursor alone, or a window's upper end, is therefore no sign that it's stable. In the other limit, if its carbon can also become graphite with no barrier, which may be too easy, the precursor alone still stops up to 650 °C in rev-vdW-DF2. Other residues, or fragments that don't reach bare C, can still shut the face, so that is no sign of stability either.", "rev-vdW-DF2": {"outcomes": {"50 to 550 °C": "the cycles deposit an excess of the co-reactant's metal, with solid Al2O3 favoured; the co-reactant by itself, from the clean face, goes on depositing its own metal", "575 to 625 °C": "the cycles deposit an excess of the co-reactant's metal, off the film's composition, with solid Al2O3 favoured; the co-reactant by itself, from the clean face, goes on depositing its own metal", "650 °C": "the cycles deposit an excess of the co-reactant's metal, off the film's composition; the co-reactant by itself, from the clean face, goes on depositing its own metal"}, "°C": [100, 150, 200, 250, 300, 350, 400], "Zr in a cycle": [0, 0, 0, 0, 0, 0, 0], "Al in a cycle": [6800, 120000, 900000, 3800000, 8600000, 11000000, 11000000], "Zr from the precursor alone, with no sink for its carbon": [0, 0, 0, 0, 0, 0, 0], "Zr from the precursor alone, if its residues can form solids, and its carbon graphite, with no barrier": [0, 0, 0, 0, 0, 0, 0], "atoms from AlH3(N(CH3)3) alone, in one dose after a long exposure of the clean face": [12000, 170000, 1200000, 5200000, 11000000, 11000000, 11000000], "still_changing_in_the_last_cycle": "525 to 550 °C", "C left in broken ligands by its first dose": [0.99, 6.4, 12, 13, 14, 14, 14]}, "r²SCAN+rVV10": {"outcomes": {"50 to 625 °C": "the cycles deposit an excess of the co-reactant's metal, with solid Al2O3 favoured; the co-reactant by itself, from the clean face, goes on depositing its own metal", "650 °C": "the cycles deposit an excess of the co-reactant's metal, off the film's composition, with solid Al2O3 favoured; the co-reactant by itself, from the clean face, goes on depositing its own metal"}, "°C": [100, 150, 200, 250, 300, 350, 400], "Zr in a cycle": [0, 0, 0, 0, 0, 0, 0], "Al in a cycle": [270, 8500, 99000, 780000, 3300000, 8400000, 10000000], "Zr from the precursor alone, with no sink for its carbon": [0, 0, 0, 0, 0, 0, 0], "Zr from the precursor alone, if its residues can form solids, and its carbon graphite, with no barrier": [0, 0, 0, 0, 0, 0, 0], "atoms from AlH3(N(CH3)3) alone, in one dose after a long exposure of the clean face": [490, 13000, 150000, 1000000, 4200000, 10000000, 11000000], "still_changing_in_the_last_cycle": "100 and 550 to 650 °C", "C left in broken ligands by its first dose": [0.73, 2.3, 9.3, 11, 15, 14, 14]}, "optB88-vdW": {"outcomes": {"50 to 625 °C": "the cycles deposit an excess of the co-reactant's metal, with solid Al2O3 favoured; the co-reactant by itself, from the clean face, goes on depositing its own metal", "650 °C": "the cycles deposit an excess of the co-reactant's metal, off the film's composition, with solid Al2O3 favoured; the co-reactant by itself, from the clean face, goes on depositing its own metal"}, "°C": [100, 150, 200, 250, 300, 350, 400], "Zr in a cycle": [0, 0, 0, 0, 0, 0, 0], "Al in a cycle": [320, 8100, 75000, 460000, 1300000, 3000000, 6600000], "Zr from the precursor alone, with no sink for its carbon": [0, 0, 0, 0, 0, 0, 0], "Zr from the precursor alone, if its residues can form solids, and its carbon graphite, with no barrier": [0, 0, 0, 0, 0, 0, 0], "atoms from AlH3(N(CH3)3) alone, in one dose after a long exposure of the clean face": [570, 10000, 100000, 640000, 3000000, 7700000, 11000000], "still_changing_in_the_last_cycle": "125 and 500 to 625 °C", "C left in broken ligands by its first dose": [0.38, 2.5, 9.0, 12, 15, 15, 14]}, "RPBE": {"outcomes": {"50 to 650 °C": "the cycles deposit an excess of the co-reactant's metal; the co-reactant by itself, from the clean face, goes on depositing its own metal"}, "°C": [100, 150, 200, 250, 300, 350, 400], "Zr in a cycle": [0, 0, 0, 0, 0, 0, 0], "Al in a cycle": [300, 5400, 50000, 300000, 1200000, 3200000, 5900000], "Zr from the precursor alone, with no sink for its carbon": [0, 0, 0, 0, 0, 0, 0], "Zr from the precursor alone, if its residues can form solids, and its carbon graphite, with no barrier": [0, 0, 0, 0, 0, 0, 0], "atoms from AlH3(N(CH3)3) alone, in one dose after a long exposure of the clean face": [300, 5400, 50000, 300000, 1200000, 3200000, 5900000], "C left in broken ligands by its first dose": [0, 0, 0, 0, 0, 0, 0]}, "rev-vdW-DF2, if every adsorbate crowds every other": {"50 °C": "the cycles deposit an excess of the co-reactant's metal; the co-reactant by itself, from the clean face, goes on depositing its own metal", "75 °C": "the cycles deposit an excess of the co-reactant's metal, with solid Al2O3 favoured; the co-reactant by itself, from the clean face, goes on depositing its own metal", "100 to 125 °C": "the cycles deposit an excess of the co-reactant's metal, with solid Al4C3 favoured; the co-reactant by itself, from the clean face, goes on depositing its own metal", "150 to 575 °C": "the cycles deposit an excess of the co-reactant's metal, with solid Al2O3 favoured; the co-reactant by itself, from the clean face, goes on depositing its own metal", "600 to 650 °C": "unlimited growth, off the film's composition, with solid C favoured; the co-reactant by itself, from the clean face, goes on depositing its own metal; the precursor by itself deposits more if its residues can form ZrC"}}, "one_simulated_cycle": {"about": "Cycle 100 of rev-vdW-DF2's simulation at 400 °C, on each nm². Only the largest amounts are given.", "doses": [{"dose": "Zr(CH3O)(MeCp)2(CH3)", "gases_given_off_less_taken_up": {}, "left_after_its_purge": {"Al*": 10, "O*": 2.6, "Zr(cyclo[C(CH2)CHCHCHCH])*": 2.5, "Zr(cyclo[C(CH3)CHCCHCH])*": 0.057}, "change_in_solids": {"Al(s)": 0.062}}, {"dose": "AlH3(N(CH3)3)", "gases_given_off_less_taken_up": {"H2(g)": 16000000, "AlH3(N(CH3)3)(g)": -11000000, "N(CH3)3(g)": 11000000, "AlH3(g)": 14}, "left_after_its_purge": {"Al*": 10, "O*": 2.6, "Zr(cyclo[C(CH2)CHCHCHCH])*": 2.4, "Zr(cyclo[C(CH3)CHCCHCH])*": 0.066}, "change_in_solids": {"Al(s)": 11000000}}]}, "simulated_window_up_to_400_°C": {"rev-vdW-DF2": "none", "r²SCAN+rVV10": "none", "optB88-vdW": "none", "RPBE": "none", "agreement": "No functional has one.", "rev-vdW-DF2, if every adsorbate crowds every other": "none"}}